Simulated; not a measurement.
{"material": "HfRu on AlN(000-1)", "family": "contacts to nitride semiconductors", "design": {"semiconductor": "AlN", "face": "(000-1)", "contact": "HfRu"}, "name": "HfRu on AlN(000-1)", "semiconductor": "AlN", "semiconductor_face": "(000-1)", "contact": "HfRu", "contact_structure": "relaxed from COD 1538250", "contact_space_group": "Pm-3m", "spin": "none, so any magnetic order is left out", "terminating_element": null, "segregated_element": null, "method": "Periodic cells of alternating semiconductor and contact, each with two interfaces and its own orientation of the contact, which takes the strain. The learned potential PET-MAD chose each cell's endings and arrangement. Our DFT code then relaxed all but the semiconductor's middle in r²SCAN (PAW, 480 eV). A barrier joins r²SCAN's Fermi level to the bulk's HSE06 band edges through the electrostatic potential in that middle, with spin–orbit coupling in the valence edge. It is the named face's, and the interface energy is the mean of that face's and the opposite one's. The interface energy is against the bulk semiconductor and the strained contact, whose strain energy is the learned potential's, at the chemical potentials given, which are in the middle of any range that is left free, and against the pure element for any added atoms. That with no reservoir has each cell at the potentials that favour it least, of those that the two crystals allow. A relaxation has settled once its forces are under 0.12 eV/Å and the next step promises under 0.03 eV, or once they are under 0.35 eV/Å and two steps have gained under 0.03 eV.", "check_against_measurements": {"summary": "This method failed its comparison with measurements on such contacts. Against published electron barriers of 13 contacts on GaN and AlN, it was 1.16 eV off (root mean square), though studies of n-type and p-type layers differ by more than that among themselves. Within one study, the difference between two contacts was 1.00 eV off, which is worse than the 0.42 eV of predicting none. AlGaN₂, BN, most compounds and interface energies are unchecked. That comparison came before the search was made to favour stoichiometric faces, and a rerun of most of its cases was still worse than predicting none. The calculated gaps of GaN and AlN are 3.15 and 5.61 eV, against a measured 3.43 (Liu et al., MRS Proceedings) and 6.02 (Physical Review B 82, 075208, 2010). So these values are this method's, and aren't known to be a real contact's.", "properties": {}}, "notes": ["on this polar face the barrier is rough, as the potential's slope in the semiconductor's middle is followed in a straight line to the face", "every interface is clean and at 0 K; the search lets the outer 3 to 4 Å of each crystal mix, which for a reactive metal can take up most or all of the contact, as that may be only 11 Å thick", "the search is short and can miss the lowest arrangement, and the barriers have no image lowering or band bending", "the k-mesh is shifted to leave out the zone's centre, so states at a band's very edge aren't sampled; a negative barrier means that the Fermi level lies in the band, and its size is rough", "VASP supplied the band edges' small steps from the k-mesh to the true extrema, and the spin–orbit shift", "in choosing the cells, any more or less N than a stoichiometric face has was priced at whichever end of the semiconductor's range of chemical potentials favours it least", "the search could add or remove outer atoms, so the element that meets the contact needn't be the one that usually ends this face"], "caution": "Some of these results are doubtful; see the notes after them.", "electron_barrier_eV": 2.44, "hole_barrier_eV": 3.16, "hse06_band_gap_eV": 5.61, "interface_energy_J_per_m2": 2.61, "interface_energy_with_no_reservoir_J_per_m2": 2.9, "values_are": "means over the cells", "cells_without_a_result": 0, "barrier_standard_error_eV": 0.28, "barrier_standard_error_is": "from these cells' scatter", "chemical_potentials_against_the_elements_eV": {"Al": -1.63, "N": -1.63, "Hf": -0.86, "Ru": -0.86}, "cells": [{"contact_face": "(111)", "contact_strains_percent": [3.9, 3.9], "area_angstrom2": 58.5, "formula": "Al63Hf26N63Ru21", "electron_barrier_eV": 2.09, "hole_barrier_eV": 3.51, "interface_energy_J_per_m2": 2.58, "rough_electron_barrier_at_the_opposite_face_eV": 1.42, "k_mesh": [4, 4, 1], "largest_force_eV_per_angstrom": 0.119, "relaxation_settled": true, "thickest_mixed_layer_angstrom": 2.0, "contact_atoms": 47, "contact_atoms_over_3.6_angstrom_from_the_semiconductors": 31, "structure_from_the_learned_potential": {"lattice_angstrom": [[6.212, 5.38, 0.0], [-7.765, 2.69, 0.0], [-0.435, -2.866, 37.556]], "species": ["Ru", "Ru", "Ru", "Hf", "Hf", "Hf", "Ru", "Ru", "Ru", "Al", "Al", "Hf", "Hf", "Hf", "Al", "Al", "Al", "Al", "N", "N", "N", "N", "N", "N", "N", "Al", "Al", "Al", "Al", "Al", "Al", "Al", "Al", "N", "N", "N", "N", "N", "N", "N", "Al", "Al", "Al", "Al", "Al", "Al", "Al", "N", "N", "N", "N", "N", "N", "N", "Al", "Al", "Al", "Al", "Al", "Al", "Al", "N", "N", "N", "N", "N", "N", "N", "Al", "Al", "Al", "Al", "Al", "Al", "Al", "N", "N", "N", "N", "N", "N", "N", "Al", "Al", "Al", "Al", "Al", "Al", "Al", "N", "N", "N", "N", "N", "N", "N", "Al", "Al", "Al", "Al", "Al", "Al", "Al", "N", "N", "N", "N", "N", "N", "N", "Al", "Al", "Al", "Al", "Al", "Al", "Al", "N", "N", "N", "N", "N", "N", "N", "Al", "Al", "Al", "Al", "Al", "Al", "Al", "N", "N", "N", "N", "N", "N", "N", "Hf", "Hf", "Hf", "Hf", "Hf", "Ru", "Ru", "Ru", "Hf", "Hf", "Hf", "Ru", "Ru", "Ru", "Hf", "Hf", "Hf", "Ru", "Ru", "Ru", "Hf", "Hf", "Hf", "Ru", "Ru", "Ru", "Hf", "Hf", "Hf", "Ru", "Ru", "Ru", "Hf", "Hf", "Hf"], "cartesian_positions_angstrom": [[-1.639, 4.654, -14.953], [-6.302, 3.764, -14.875], [2.988, 5.538, -14.737], [-1.104, 1.957, -13.844], [0.399, 6.494, -13.793], [-4.217, 5.487, -13.788], [-2.183, 7.365, -12.972], [-3.68, 2.859, -12.959], [0.926, 3.737, -12.921], [-1.547, 4.643, -12.627], [-6.321, 3.739, -12.479], [2.994, 5.51, -12.226], [-1.518, 2.659, -10.616], [-3.097, 5.446, -10.552], [-4.609, 2.658, -10.492], [-1.56, 7.985, -10.453], [0.064, 5.299, -10.431], [1.527, 2.807, -10.425], [-6.2, 3.604, -9.843], [1.535, 6.288, -9.693], [-3.113, 3.55, -9.643], [-1.445, 6.271, -9.644], [-1.502, 0.82, -9.618], [0.035, 3.599, -9.602], [3.036, 3.591, -9.599], [3.095, 5.39, -9.354], [-6.211, 3.59, -7.869], [-1.544, 6.266, -7.752], [-3.091, 3.574, -7.745], [0.002, 3.597, -7.728], [1.427, 6.352, -7.712], [-1.434, 0.95, -7.672], [3.091, 3.463, -7.659], [3.096, 5.391, -7.354], [-4.675, 2.73, -7.189], [-7.714, 2.676, -7.179], [1.524, 2.649, -7.164], [-3.085, 5.363, -7.161], [-0.016, 5.374, -7.138], [-1.545, 2.707, -7.14], [-4.666, 2.709, -5.264], [-3.092, 5.376, -5.246], [-1.554, 2.7, -5.238], [-0.005, 5.375, -5.238], [0.025, -0.008, -5.259], [1.537, 2.669, -5.252], [3.103, 5.385, -5.278], [-6.21, 3.583, -4.674], [3.101, 3.594, -4.734], [-3.11, 3.587, -4.687], [-1.551, 6.277, -4.683], [-1.554, 0.886, -4.729], [0.002, 3.584, -4.681], [1.562, 6.28, -4.722], [-6.212, 3.586, -2.781], [3.106, 3.586, -2.781], [-3.106, 3.586, -2.781], [-1.553, 6.276, -2.781], [-1.553, 0.897, -2.781], [0.0, 3.586, -2.781], [1.553, 6.276, -2.781], [-4.659, 2.69, -2.193], [-3.106, 5.38, -2.193], [-1.553, 2.69, -2.193], [0.0, 5.38, -2.193], [0.0, 0.0, -2.193], [1.553, 2.69, -2.193], [3.106, 5.38, -2.193], [-4.659, 2.69, -0.294], [-3.106, 5.38, -0.294], [-1.553, 2.69, -0.294], [0.0, 5.38, -0.294], [0.0, 0.0, -0.294], [1.553, 2.69, -0.294], [3.106, 5.38, -0.294], [-6.212, 3.586, 0.294], [3.106, 3.586, 0.294], [-3.106, 3.586, 0.294], [-1.553, 6.276, 0.294], [-1.553, 0.897, 0.294], [0.0, 3.586, 0.294], [1.553, 6.276, 0.294], [-6.212, 3.586, 2.193], [3.106, 3.586, 2.193], [-3.106, 3.586, 2.193], [-1.553, 6.276, 2.193], [-1.553, 0.897, 2.193], [0.0, 3.586, 2.193], [1.553, 6.276, 2.193], [-4.659, 2.69, 2.781], [-3.106, 5.38, 2.781], [-1.553, 2.69, 2.781], [0.0, 5.38, 2.781], [0.0, 0.0, 2.781], [1.553, 2.69, 2.781], [3.106, 5.38, 2.781], [-4.658, 2.69, 4.674], [-3.099, 5.382, 4.668], [-1.549, 2.689, 4.666], [-0.001, 5.378, 4.666], [-0.004, 0.004, 4.668], [1.553, 2.693, 4.666], [3.106, 5.373, 4.668], [-6.22, 3.593, 5.276], [3.108, 3.578, 5.293], [-3.095, 3.59, 5.276], [-1.547, 6.282, 5.293], [-1.561, 0.898, 5.294], [0.0, 3.586, 5.299], [1.552, 6.265, 5.276], [1.55, 6.251, 7.146], [-3.083, 3.596, 7.146], [-6.232, 3.602, 7.146], [3.114, 3.565, 7.172], [-1.539, 6.294, 7.172], [-1.575, 0.9, 7.172], [-0.0, 3.586, 7.178], [-4.659, 2.689, 7.676], [-3.072, 5.383, 7.797], [3.093, 5.348, 7.798], [-0.02, 0.027, 7.799], [1.549, 2.692, 7.825], [0.0, 5.375, 7.825], [-1.549, 2.691, 7.826], [-4.659, 2.69, 9.491], [-2.982, 5.409, 9.667], [3.071, 5.259, 9.668], [-0.085, 0.092, 9.67], [1.53, 2.682, 9.706], [0.021, 5.364, 9.706], [-1.548, 2.715, 9.707], [-3.166, 3.581, 10.274], [-6.176, 3.539, 10.276], [1.578, 6.331, 10.275], [3.176, 3.464, 10.355], [-1.483, 6.396, 10.356], [-1.694, 0.898, 10.357], [-0.001, 3.587, 10.417], [-4.518, 4.432, 11.887], [-3.221, 1.69, 11.889], [-0.03, 7.321, 11.896], [4.658, 4.478, 12.697], [0.001, 3.586, 12.681], [2.118, 5.336, 13.702], [-2.581, 4.533, 13.702], [0.46, 0.864, 13.704], [2.549, 2.696, 14.605], [-2.034, 1.814, 14.603], [-0.511, 6.223, 14.607], [-4.66, 2.683, 15.412], [4.654, 4.474, 15.452], [0.002, 3.58, 15.493], [0.541, 0.864, 16.35], [2.077, 5.407, 16.349], [-2.623, 4.463, 16.349], [-0.53, 6.267, 17.279], [2.588, 2.691, 17.29], [-2.065, 1.777, 17.271], [0.0, 3.581, 18.184], [-4.665, 2.685, 18.161], [4.652, 4.471, 18.192], [0.518, 0.894, 19.109], [2.064, 5.364, 19.108], [-2.596, 4.478, 19.107], [-0.521, 6.274, 20.005], [2.579, 2.677, 20.015], [-2.079, 1.786, 19.982], [-0.0, 3.582, 20.953], [-4.668, 2.688, 20.951], [4.646, 4.466, 20.939], [0.511, 0.891, 21.861], [2.056, 5.373, 21.851], [-2.596, 4.466, 21.843]]}, "structure_relaxed_in_r2scan": {"lattice_angstrom": [[6.212, 5.38, 0.0], [-7.765, 2.69, 0.0], [-0.426, -2.888, 37.553]], "species": ["Ru", "Ru", "Ru", "Hf", "Hf", "Hf", "Ru", "Ru", "Ru", "Al", "Al", "Hf", "Hf", "Hf", "Al", "Al", "Al", "Al", "N", "N", "N", "N", "N", "N", "N", "Al", "Al", "Al", "Al", "Al", "Al", "Al", "Al", "N", "N", "N", "N", "N", "N", "N", "Al", "Al", "Al", "Al", "Al", "Al", "Al", "N", "N", "N", "N", "N", "N", "N", "Al", "Al", "Al", "Al", "Al", "Al", "Al", "N", "N", "N", "N", "N", "N", "N", "Al", "Al", "Al", "Al", "Al", "Al", "Al", "N", "N", "N", "N", "N", "N", "N", "Al", "Al", "Al", "Al", "Al", "Al", "Al", "N", "N", "N", "N", "N", "N", "N", "Al", "Al", "Al", "Al", "Al", "Al", "Al", "N", "N", "N", "N", "N", "N", "N", "Al", "Al", "Al", "Al", "Al", "Al", "Al", "N", "N", "N", "N", "N", "N", "N", "Al", "Al", "Al", "Al", "Al", "Al", "Al", "N", "N", "N", "N", "N", "N", "N", "Hf", "Hf", "Hf", "Hf", "Hf", "Ru", "Ru", "Ru", "Hf", "Hf", "Hf", "Ru", "Ru", "Ru", "Hf", "Hf", "Hf", "Ru", "Ru", "Ru", "Hf", "Hf", "Hf", "Ru", "Ru", "Ru", "Hf", "Hf", "Hf", "Ru", "Ru", "Ru", "Hf", "Hf", "Hf"], "cartesian_positions_angstrom": [[-1.617, 4.64, -14.952], [-6.288, 3.743, -14.893], [3.027, 5.52, -14.775], [-1.077, 1.935, -13.857], [0.423, 6.493, -13.821], [-4.197, 5.477, -13.805], [-2.18, 7.377, -12.962], [-3.69, 2.82, -12.972], [1.001, 3.709, -12.934], [-1.479, 4.629, -12.605], [-6.291, 3.727, -12.492], [2.99, 5.52, -12.266], [-1.505, 2.681, -10.656], [-3.048, 5.45, -10.584], [-4.594, 2.656, -10.507], [-1.564, 8.002, -10.461], [0.012, 5.278, -10.474], [1.548, 2.822, -10.446], [-6.196, 3.608, -9.842], [1.525, 6.275, -9.698], [-3.116, 3.544, -9.644], [-1.449, 6.301, -9.618], [-1.505, 0.826, -9.594], [0.053, 3.585, -9.596], [3.05, 3.575, -9.574], [3.097, 5.38, -9.4], [-6.213, 3.594, -7.896], [-1.55, 6.273, -7.766], [-3.092, 3.571, -7.782], [0.006, 3.596, -7.756], [1.421, 6.346, -7.762], [-1.44, 0.951, -7.707], [3.093, 3.463, -7.691], [3.09, 5.391, -7.327], [-4.678, 2.723, -7.187], [-7.719, 2.685, -7.162], [1.528, 2.65, -7.149], [-3.089, 5.36, -7.147], [-0.018, 5.375, -7.132], [-1.546, 2.708, -7.133], [-4.668, 2.705, -5.284], [-3.095, 5.375, -5.259], [-1.556, 2.699, -5.254], [-0.004, 5.376, -5.253], [0.022, -0.003, -5.27], [1.539, 2.67, -5.263], [3.099, 5.386, -5.312], [-6.209, 3.583, -4.66], [3.101, 3.597, -4.711], [-3.113, 3.586, -4.673], [-1.552, 6.278, -4.67], [-1.559, 0.886, -4.707], [0.001, 3.584, -4.667], [1.562, 6.279, -4.702], [-6.212, 3.586, -2.781], [3.106, 3.586, -2.781], [-3.106, 3.586, -2.781], [-1.553, 6.276, -2.781], [-1.553, 0.897, -2.781], [0.0, 3.586, -2.781], [1.553, 6.276, -2.781], [-4.659, 2.69, -2.193], [-3.106, 5.38, -2.193], [-1.553, 2.69, -2.193], [0.0, 5.38, -2.193], [0.0, 0.0, -2.193], [1.553, 2.69, -2.193], [3.106, 5.38, -2.193], [-4.659, 2.69, -0.294], [-3.106, 5.38, -0.294], [-1.553, 2.69, -0.294], [0.0, 5.38, -0.294], [0.0, 0.0, -0.294], [1.553, 2.69, -0.294], [3.106, 5.38, -0.294], [-6.212, 3.586, 0.294], [3.106, 3.586, 0.294], [-3.106, 3.586, 0.294], [-1.553, 6.276, 0.294], [-1.553, 0.897, 0.294], [0.0, 3.586, 0.294], [1.553, 6.276, 0.294], [-6.212, 3.586, 2.193], [3.106, 3.586, 2.193], [-3.106, 3.586, 2.193], [-1.553, 6.276, 2.193], [-1.553, 0.897, 2.193], [0.0, 3.586, 2.193], [1.553, 6.276, 2.193], [-4.659, 2.69, 2.781], [-3.106, 5.38, 2.781], [-1.553, 2.69, 2.781], [0.0, 5.38, 2.781], [0.0, 0.0, 2.781], [1.553, 2.69, 2.781], [3.106, 5.38, 2.781], [-4.659, 2.69, 4.692], [-3.1, 5.382, 4.685], [-1.552, 2.689, 4.68], [-0.002, 5.379, 4.68], [-0.006, 0.005, 4.685], [1.552, 2.692, 4.68], [3.104, 5.373, 4.685], [-6.219, 3.594, 5.26], [3.107, 3.577, 5.273], [-3.097, 3.59, 5.261], [-1.547, 6.283, 5.274], [-1.563, 0.9, 5.273], [-0.0, 3.586, 5.274], [1.55, 6.267, 5.26], [1.55, 6.253, 7.159], [-3.085, 3.598, 7.16], [-6.232, 3.601, 7.16], [3.112, 3.565, 7.181], [-1.539, 6.294, 7.182], [-1.577, 0.903, 7.182], [-0.001, 3.587, 7.178], [-4.66, 2.69, 7.658], [-3.076, 5.385, 7.757], [3.092, 5.35, 7.755], [-0.021, 0.027, 7.753], [1.545, 2.693, 7.786], [0.002, 5.373, 7.782], [-1.549, 2.697, 7.784], [-4.661, 2.692, 9.507], [-2.99, 5.413, 9.662], [3.074, 5.262, 9.66], [-0.089, 0.087, 9.656], [1.528, 2.684, 9.706], [0.017, 5.364, 9.7], [-1.548, 2.715, 9.704], [-3.16, 3.586, 10.223], [-6.187, 3.543, 10.218], [1.576, 6.323, 10.221], [3.165, 3.468, 10.285], [-1.479, 6.391, 10.27], [-1.69, 0.904, 10.272], [-0.001, 3.59, 10.388], [-4.502, 4.422, 11.901], [-3.24, 1.692, 11.892], [-0.036, 7.343, 11.89], [4.656, 4.5, 12.777], [-0.008, 3.596, 12.703], [2.138, 5.358, 13.733], [-2.59, 4.576, 13.723], [0.463, 0.874, 13.718], [2.547, 2.703, 14.628], [-2.041, 1.84, 14.617], [-0.501, 6.243, 14.625], [-4.657, 2.698, 15.481], [4.662, 4.488, 15.49], [0.002, 3.589, 15.497], [0.532, 0.876, 16.381], [2.086, 5.397, 16.378], [-2.604, 4.478, 16.379], [-0.519, 6.262, 17.306], [2.596, 2.685, 17.317], [-2.055, 1.775, 17.295], [0.011, 3.572, 18.201], [-4.65, 2.674, 18.172], [4.667, 4.46, 18.202], [0.533, 0.874, 19.121], [2.082, 5.351, 19.115], [-2.579, 4.456, 19.115], [-0.5, 6.25, 20.001], [2.601, 2.655, 20.017], [-2.057, 1.76, 19.98], [0.027, 3.552, 20.949], [-4.645, 2.655, 20.947], [4.672, 4.433, 20.934], [0.543, 0.859, 21.842], [2.09, 5.338, 21.826], [-2.574, 4.429, 21.82]]}}, {"contact_face": "(111)", "contact_strains_percent": [2.0, 2.0], "area_angstrom2": 75.2, "formula": "Al81Hf27N81Ru24", "electron_barrier_eV": 3.01, "hole_barrier_eV": 2.6, "interface_energy_J_per_m2": 2.74, "rough_electron_barrier_at_the_opposite_face_eV": 2.28, "k_mesh": [4, 4, 1], "largest_force_eV_per_angstrom": 0.118, "relaxation_settled": true, "thickest_mixed_layer_angstrom": 1.4, "contact_atoms": 51, "contact_atoms_over_3.6_angstrom_from_the_semiconductors": 32, "structure_from_the_learned_potential": {"lattice_angstrom": [[9.318, 0.0, 0.0], [4.659, 8.069, 0.0], [-1.506, 3.608, 35.044]], "species": ["Ru", "Ru", "Ru", "Ru", "Hf", "Hf", "Hf", "Hf", "Ru", "Ru", "Ru", "Ru", "Al", "Hf", "Hf", "Hf", "Al", "Al", "Al", "Al", "Al", "Al", "Al", "Al", "N", "N", "N", "N", "N", "N", "N", "N", "N", "Al", "Al", "Al", "Al", "Al", "Al", "Al", "Al", "Al", "N", "N", "N", "N", "N", "N", "N", "N", "N", "Al", "Al", "Al", "Al", "Al", "Al", "Al", "Al", "Al", "N", "N", "N", "N", "N", "N", "N", "N", "N", "Al", "Al", "Al", "Al", "Al", "Al", "Al", "Al", "Al", "N", "N", "N", "N", "N", "N", "N", "N", "N", "Al", "Al", "Al", "Al", "Al", "Al", "Al", "Al", "Al", "N", "N", "N", "N", "N", "N", "N", "N", "N", "Al", "Al", "Al", "Al", "Al", "Al", "Al", "Al", "Al", "N", "N", "N", "N", "N", "N", "N", "N", "N", "Al", "Al", "Al", "Al", "Al", "Al", "Al", "Al", "Al", "N", "N", "N", "N", "N", "N", "N", "N", "N", "Al", "Al", "Al", "Al", "Al", "Al", "Al", "Al", "Al", "N", "N", "N", "N", "N", "N", "N", "N", "N", "Al", "Al", "Al", "Al", "Al", "Al", "Al", "Al", "Al", "N", "N", "N", "N", "N", "N", "N", "N", "N", "Hf", "Hf", "Hf", "Hf", "Ru", "Ru", "Ru", "Ru", "Hf", "Hf", "Hf", "Hf", "Ru", "Ru", "Ru", "Ru", "Hf", "Hf", "Hf", "Hf", "Ru", "Ru", "Ru", "Ru", "Hf", "Hf", "Hf", "Hf", "Ru", "Ru", "Ru", "Ru", "Hf", "Hf", "Hf", "Hf"], "cartesian_positions_angstrom": [[5.394, 1.335, -14.768], [7.699, 5.371, -14.717], [10.043, 1.313, -14.728], [12.387, 5.372, -14.522], [3.104, 0.015, -13.744], [10.159, 4.085, -13.583], [12.325, 7.969, -13.528], [5.292, 4.016, -13.535], [7.732, 2.687, -12.965], [9.982, 6.769, -12.772], [3.077, 2.588, -12.773], [5.407, 6.729, -12.734], [5.37, 1.317, -12.397], [0.764, 1.323, -12.23], [7.729, 5.407, -12.226], [3.116, 5.385, -10.928], [3.124, 0.011, -10.539], [7.754, 2.686, -10.379], [10.87, 8.021, -10.282], [4.616, 2.716, -10.275], [9.473, 5.408, -10.136], [1.661, 2.805, -10.131], [13.899, 7.925, -10.104], [6.047, 5.377, -10.09], [7.75, 6.227, -9.818], [1.509, 0.908, -9.812], [4.634, 0.883, -9.713], [7.748, 0.891, -9.66], [6.2, 3.569, -9.65], [9.337, 3.595, -9.649], [10.982, 6.281, -9.601], [3.167, 3.682, -9.595], [4.542, 6.21, -9.516], [7.764, 6.275, -7.797], [1.551, 0.895, -7.796], [4.653, 0.893, -7.781], [7.75, 0.911, -7.744], [6.217, 3.564, -7.736], [9.31, 3.58, -7.734], [10.918, 6.28, -7.705], [3.132, 3.626, -7.701], [4.615, 6.252, -7.645], [7.752, 8.061, -7.234], [9.32, 5.392, -7.216], [1.567, 2.684, -7.214], [6.221, 5.376, -7.2], [9.319, 0.009, -7.198], [6.206, 0.008, -7.174], [4.662, 2.678, -7.171], [7.769, 2.69, -7.163], [12.411, 5.373, -7.075], [0.004, 0.01, -5.266], [10.875, 2.684, -5.274], [12.418, 5.376, -5.204], [7.763, 8.067, -5.288], [4.661, 2.682, -5.259], [6.222, 5.377, -5.266], [10.866, 8.074, -5.261], [7.767, 2.689, -5.256], [9.316, 5.386, -5.275], [7.766, 0.895, -4.69], [9.324, 3.59, -4.702], [10.86, 6.281, -4.68], [1.557, 0.896, -4.699], [3.105, 3.574, -4.68], [4.668, 6.281, -4.692], [4.651, 0.891, -4.693], [6.212, 3.587, -4.69], [7.766, 6.278, -4.7], [7.765, 0.897, -2.781], [9.318, 3.586, -2.781], [10.871, 6.276, -2.781], [1.553, 0.897, -2.781], [3.106, 3.586, -2.781], [4.659, 6.276, -2.781], [4.659, 0.897, -2.781], [6.212, 3.586, -2.781], [7.765, 6.276, -2.781], [0.0, 0.0, -2.193], [10.871, 2.69, -2.193], [12.424, 5.38, -2.193], [7.765, 8.069, -2.193], [4.659, 2.69, -2.193], [6.212, 5.38, -2.193], [10.871, 8.069, -2.193], [7.765, 2.69, -2.193], [9.318, 5.38, -2.193], [0.0, 0.0, -0.294], [10.871, 2.69, -0.294], [12.424, 5.38, -0.294], [7.765, 8.069, -0.294], [4.659, 2.69, -0.294], [6.212, 5.38, -0.294], [10.871, 8.069, -0.294], [7.765, 2.69, -0.294], [9.318, 5.38, -0.294], [7.765, 0.897, 0.294], [9.318, 3.586, 0.294], [10.871, 6.276, 0.294], [1.553, 0.897, 0.294], [3.106, 3.586, 0.294], [4.659, 6.276, 0.294], [4.659, 0.897, 0.294], [6.212, 3.586, 0.294], [7.765, 6.276, 0.294], [7.765, 0.897, 2.193], [9.318, 3.586, 2.193], [10.871, 6.276, 2.193], [1.553, 0.897, 2.193], [3.106, 3.586, 2.193], [4.659, 6.276, 2.193], [4.659, 0.897, 2.193], [6.212, 3.586, 2.193], [7.765, 6.276, 2.193], [0.0, 0.0, 2.781], [10.871, 2.69, 2.781], [12.424, 5.38, 2.781], [7.765, 8.069, 2.781], [4.659, 2.69, 2.781], [6.212, 5.38, 2.781], [10.871, 8.069, 2.781], [7.765, 2.69, 2.781], [9.318, 5.38, 2.781], [0.012, 0.006, 4.68], [10.872, 2.678, 4.679], [12.433, 5.374, 4.674], [7.755, 8.075, 4.679], [4.661, 2.69, 4.672], [6.213, 5.379, 4.672], [10.872, 8.08, 4.674], [7.765, 2.69, 4.672], [9.31, 5.374, 4.674], [7.778, 0.903, 5.277], [9.318, 3.571, 5.277], [10.871, 6.276, 5.22], [1.553, 0.897, 5.334], [3.106, 3.571, 5.277], [4.672, 6.283, 5.277], [4.646, 0.903, 5.276], [6.212, 3.586, 5.298], [7.753, 6.283, 5.277], [10.871, 6.276, 7.077], [9.317, 3.563, 7.164], [7.744, 6.287, 7.163], [4.64, 0.91, 7.163], [7.784, 0.91, 7.163], [4.68, 6.287, 7.163], [3.107, 3.563, 7.164], [6.212, 3.586, 7.194], [1.554, 0.896, 7.261], [9.313, 5.376, 7.65], [6.212, 0.005, 7.65], [3.111, 5.376, 7.65], [13.959, 8.06, 7.847], [10.871, 2.709, 7.849], [7.784, 8.06, 7.847], [7.762, 2.692, 7.834], [6.212, 5.374, 7.832], [4.662, 2.692, 7.834], [9.386, 5.417, 9.477], [10.871, 7.992, 9.478], [12.357, 5.417, 9.476], [6.214, 5.378, 9.738], [7.765, 2.692, 9.742], [4.661, 2.69, 9.741], [13.91, 8.03, 9.77], [10.872, 2.768, 9.773], [7.834, 8.03, 9.77], [10.871, 6.276, 10.068], [1.553, 0.895, 10.269], [9.278, 3.69, 10.314], [7.656, 0.88, 10.312], [4.592, 6.19, 10.309], [7.834, 6.19, 10.31], [3.147, 3.688, 10.314], [4.768, 0.879, 10.313], [6.211, 3.587, 10.481], [4.009, 4.866, 11.959], [6.214, 1.034, 11.964], [8.42, 4.869, 11.965], [1.552, 0.89, 12.353], [6.213, 3.588, 12.964], [8.47, 7.662, 13.206], [10.869, 3.495, 13.191], [13.274, 7.666, 13.203], [10.874, 6.278, 13.809], [3.891, 2.245, 13.981], [6.214, 6.267, 13.989], [8.533, 2.248, 13.986], [3.912, 4.915, 14.821], [8.509, 4.916, 14.833], [6.211, 0.937, 14.835], [1.552, 0.898, 15.023], [13.185, 7.622, 15.77], [10.87, 3.6, 15.76], [8.558, 7.619, 15.772], [6.213, 3.582, 15.808], [6.215, 6.265, 16.728], [3.9, 2.248, 16.723], [10.869, 6.284, 16.653], [8.522, 2.251, 16.729], [6.213, 0.9, 17.655], [8.549, 4.928, 17.623], [1.549, 0.91, 17.65], [3.876, 4.934, 17.609], [13.176, 7.634, 18.609], [10.87, 3.6, 18.543], [8.566, 7.634, 18.617], [6.212, 3.572, 18.604], [3.914, 2.248, 19.523], [6.203, 6.272, 19.494], [8.498, 2.225, 19.545], [10.885, 6.309, 19.512]]}, "structure_relaxed_in_r2scan": {"lattice_angstrom": [[9.318, 0.0, 0.0], [4.659, 8.069, 0.0], [-1.522, 3.602, 34.996]], "species": ["Ru", "Ru", "Ru", "Ru", "Hf", "Hf", "Hf", "Hf", "Ru", "Ru", "Ru", "Ru", "Al", "Hf", "Hf", "Hf", "Al", "Al", "Al", "Al", "Al", "Al", "Al", "Al", "N", "N", "N", "N", "N", "N", "N", "N", "N", "Al", "Al", "Al", "Al", "Al", "Al", "Al", "Al", "Al", "N", "N", "N", "N", "N", "N", "N", "N", "N", "Al", "Al", "Al", "Al", "Al", "Al", "Al", "Al", "Al", "N", "N", "N", "N", "N", "N", "N", "N", "N", "Al", "Al", "Al", "Al", "Al", "Al", "Al", "Al", "Al", "N", "N", "N", "N", "N", "N", "N", "N", "N", "Al", "Al", "Al", "Al", "Al", "Al", "Al", "Al", "Al", "N", "N", "N", "N", "N", "N", "N", "N", "N", "Al", "Al", "Al", "Al", "Al", "Al", "Al", "Al", "Al", "N", "N", "N", "N", "N", "N", "N", "N", "N", "Al", "Al", "Al", "Al", "Al", "Al", "Al", "Al", "Al", "N", "N", "N", "N", "N", "N", "N", "N", "N", "Al", "Al", "Al", "Al", "Al", "Al", "Al", "Al", "Al", "N", "N", "N", "N", "N", "N", "N", "N", "N", "Al", "Al", "Al", "Al", "Al", "Al", "Al", "Al", "Al", "N", "N", "N", "N", "N", "N", "N", "N", "N", "Hf", "Hf", "Hf", "Hf", "Ru", "Ru", "Ru", "Ru", "Hf", "Hf", "Hf", "Hf", "Ru", "Ru", "Ru", "Ru", "Hf", "Hf", "Hf", "Hf", "Ru", "Ru", "Ru", "Ru", "Hf", "Hf", "Hf", "Hf", "Ru", "Ru", "Ru", "Ru", "Hf", "Hf", "Hf", "Hf"], "cartesian_positions_angstrom": [[5.406, 1.334, -14.755], [7.721, 5.377, -14.702], [10.064, 1.317, -14.712], [12.407, 5.376, -14.535], [3.118, 0.012, -13.727], [10.181, 4.09, -13.572], [12.338, 7.969, -13.506], [5.3, 4.013, -13.511], [7.737, 2.679, -12.939], [9.996, 6.758, -12.745], [3.079, 2.594, -12.748], [5.43, 6.728, -12.709], [5.385, 1.32, -12.386], [0.782, 1.323, -12.22], [7.741, 5.4, -12.216], [3.116, 5.387, -10.947], [3.121, 0.007, -10.579], [7.754, 2.685, -10.385], [10.87, 8.015, -10.287], [4.611, 2.718, -10.286], [9.476, 5.416, -10.161], [1.664, 2.809, -10.158], [13.891, 7.931, -10.132], [6.047, 5.373, -10.127], [7.751, 6.225, -9.8], [1.503, 0.911, -9.8], [4.632, 0.882, -9.713], [7.741, 0.892, -9.651], [6.195, 3.568, -9.648], [9.343, 3.601, -9.651], [10.979, 6.277, -9.59], [3.161, 3.681, -9.59], [4.553, 6.216, -9.528], [7.761, 6.273, -7.82], [1.549, 0.895, -7.82], [4.652, 0.893, -7.8], [7.748, 0.906, -7.759], [6.212, 3.567, -7.757], [9.313, 3.584, -7.757], [10.916, 6.276, -7.718], [3.128, 3.627, -7.718], [4.616, 6.253, -7.672], [7.751, 8.061, -7.228], [9.315, 5.393, -7.199], [1.563, 2.682, -7.199], [6.219, 5.377, -7.185], [9.319, 0.009, -7.185], [6.2, 0.007, -7.164], [4.659, 2.677, -7.163], [7.768, 2.692, -7.161], [12.414, 5.374, -7.066], [0.003, 0.009, -5.272], [10.874, 2.684, -5.28], [12.418, 5.377, -5.208], [7.76, 8.067, -5.297], [4.659, 2.682, -5.265], [6.22, 5.378, -5.272], [10.864, 8.074, -5.266], [7.766, 2.69, -5.266], [9.314, 5.386, -5.28], [7.765, 0.897, -4.684], [9.323, 3.59, -4.694], [10.859, 6.282, -4.674], [1.556, 0.896, -4.692], [3.105, 3.575, -4.674], [4.668, 6.282, -4.682], [4.65, 0.891, -4.687], [6.212, 3.587, -4.684], [7.765, 6.28, -4.692], [7.765, 0.897, -2.781], [9.318, 3.586, -2.781], [10.871, 6.276, -2.781], [1.553, 0.897, -2.781], [3.106, 3.586, -2.781], [4.659, 6.276, -2.781], [4.659, 0.897, -2.781], [6.212, 3.586, -2.781], [7.765, 6.276, -2.781], [0.0, 0.0, -2.193], [10.871, 2.69, -2.193], [12.424, 5.38, -2.193], [7.765, 8.069, -2.193], [4.659, 2.69, -2.193], [6.212, 5.38, -2.193], [10.871, 8.069, -2.193], [7.765, 2.69, -2.193], [9.318, 5.38, -2.193], [0.0, 0.0, -0.294], [10.871, 2.69, -0.294], [12.424, 5.38, -0.294], [7.765, 8.069, -0.294], [4.659, 2.69, -0.294], [6.212, 5.38, -0.294], [10.871, 8.069, -0.294], [7.765, 2.69, -0.294], [9.318, 5.38, -0.294], [7.765, 0.897, 0.294], [9.318, 3.586, 0.294], [10.871, 6.276, 0.294], [1.553, 0.897, 0.294], [3.106, 3.586, 0.294], [4.659, 6.276, 0.294], [4.659, 0.897, 0.294], [6.212, 3.586, 0.294], [7.765, 6.276, 0.294], [7.765, 0.897, 2.193], [9.318, 3.586, 2.193], [10.871, 6.276, 2.193], [1.553, 0.897, 2.193], [3.106, 3.586, 2.193], [4.659, 6.276, 2.193], [4.659, 0.897, 2.193], [6.212, 3.586, 2.193], [7.765, 6.276, 2.193], [0.0, 0.0, 2.781], [10.871, 2.69, 2.781], [12.424, 5.38, 2.781], [7.765, 8.069, 2.781], [4.659, 2.69, 2.781], [6.212, 5.38, 2.781], [10.871, 8.069, 2.781], [7.765, 2.69, 2.781], [9.318, 5.38, 2.781], [0.01, 0.006, 4.687], [10.87, 2.678, 4.687], [12.43, 5.376, 4.687], [7.754, 8.076, 4.687], [4.659, 2.69, 4.679], [6.212, 5.38, 4.679], [10.871, 8.077, 4.687], [7.765, 2.69, 4.679], [9.312, 5.376, 4.687], [7.777, 0.903, 5.266], [9.318, 3.572, 5.265], [10.871, 6.276, 5.223], [1.553, 0.896, 5.321], [3.105, 3.572, 5.265], [4.671, 6.284, 5.265], [4.647, 0.904, 5.265], [6.212, 3.586, 5.282], [7.752, 6.284, 5.265], [10.871, 6.277, 7.105], [9.314, 3.563, 7.168], [7.743, 6.286, 7.167], [4.639, 0.91, 7.167], [7.785, 0.91, 7.168], [4.68, 6.286, 7.168], [3.109, 3.563, 7.167], [6.212, 3.587, 7.194], [1.552, 0.897, 7.266], [9.305, 5.373, 7.628], [6.212, 0.015, 7.63], [3.118, 5.372, 7.629], [13.96, 8.059, 7.828], [10.87, 2.709, 7.825], [7.78, 8.06, 7.825], [7.759, 2.692, 7.802], [6.212, 5.375, 7.803], [4.664, 2.692, 7.801], [9.376, 5.414, 9.475], [10.871, 8.001, 9.477], [12.365, 5.414, 9.476], [6.213, 5.379, 9.734], [7.765, 2.69, 9.734], [4.658, 2.689, 9.73], [13.905, 8.028, 9.781], [10.87, 2.773, 9.774], [7.837, 8.027, 9.775], [10.871, 6.276, 10.0], [1.555, 0.898, 10.26], [9.276, 3.687, 10.278], [7.657, 0.882, 10.284], [4.592, 6.189, 10.283], [7.831, 6.191, 10.283], [3.146, 3.686, 10.278], [4.765, 0.882, 10.281], [6.21, 3.586, 10.394], [4.001, 4.85, 11.966], [6.204, 1.036, 11.971], [8.432, 4.863, 11.973], [1.563, 0.905, 12.342], [6.215, 3.584, 12.968], [8.476, 7.666, 13.205], [10.874, 3.508, 13.202], [13.289, 7.677, 13.197], [10.87, 6.276, 13.817], [3.901, 2.251, 13.978], [6.216, 6.265, 13.973], [8.531, 2.252, 13.973], [3.904, 4.925, 14.808], [8.522, 4.921, 14.818], [6.214, 0.92, 14.825], [1.556, 0.9, 14.996], [13.182, 7.621, 15.761], [10.872, 3.603, 15.756], [8.562, 7.62, 15.766], [6.216, 3.582, 15.789], [6.216, 6.264, 16.702], [3.902, 2.249, 16.712], [10.87, 6.285, 16.658], [8.523, 2.248, 16.717], [6.219, 0.898, 17.634], [8.548, 4.924, 17.591], [1.543, 0.907, 17.622], [3.878, 4.937, 17.579], [13.187, 7.628, 18.574], [10.87, 3.594, 18.523], [8.554, 7.627, 18.582], [6.212, 3.58, 18.567], [3.916, 2.24, 19.468], [6.209, 6.273, 19.455], [8.501, 2.225, 19.51], [10.878, 6.306, 19.458]]}}, {"contact_face": "(110)", "contact_strains_percent": [5.1, -5.8], "area_angstrom2": 58.5, "formula": "Al63Hf24N63Ru24", "electron_barrier_eV": 2.23, "hole_barrier_eV": 3.38, "interface_energy_J_per_m2": 2.5, "rough_electron_barrier_at_the_opposite_face_eV": 2.84, "k_mesh": [6, 4, 1], "largest_force_eV_per_angstrom": 0.104, "relaxation_settled": true, "thickest_mixed_layer_angstrom": 0.0, "contact_atoms": 48, "contact_atoms_over_3.6_angstrom_from_the_semiconductors": 32, "structure_from_the_learned_potential": {"lattice_angstrom": [[4.659, 2.69, 0.0], [-7.765, 8.069, 0.0], [-4.796, 1.439, 36.77]], "species": ["Ru", "Ru", "Hf", "Hf", "Ru", "Hf", "Ru", "Hf", "Ru", "Hf", "Hf", "Hf", "Hf", "Ru", "Ru", "Ru", "Al", "Al", "Al", "Al", "Al", "Al", "Al", "N", "N", "N", "N", "N", "N", "N", "Al", "Al", "Al", "Al", "Al", "Al", "Al", "N", "N", "N", "N", "N", "N", "N", "Al", "Al", "Al", "Al", "Al", "Al", "Al", "N", "N", "N", "N", "N", "N", "N", "Al", "Al", "Al", "Al", "Al", "Al", "Al", "N", "N", "N", "N", "N", "N", "N", "Al", "Al", "Al", "Al", "Al", "Al", "Al", "N", "N", "N", "N", "N", "N", "N", "Al", "Al", "Al", "Al", "Al", "Al", "Al", "N", "N", "N", "N", "N", "N", "N", "Al", "Al", "Al", "Al", "Al", "Al", "Al", "N", "N", "N", "N", "N", "N", "N", "Al", "Al", "Al", "Al", "Al", "Al", "Al", "N", "N", "N", "N", "N", "N", "N", "Al", "Al", "Al", "Al", "Al", "Al", "Al", "N", "N", "N", "N", "N", "N", "N", "Hf", "Hf", "Hf", "Hf", "Ru", "Ru", "Ru", "Ru", "Hf", "Hf", "Hf", "Ru", "Ru", "Ru", "Ru", "Hf", "Ru", "Ru", "Ru", "Ru", "Hf", "Hf", "Hf", "Hf", "Ru", "Ru", "Ru", "Ru", "Hf", "Hf", "Hf", "Hf"], "cartesian_positions_angstrom": [[-2.3, 7.477, -15.182], [0.783, 6.082, -15.168], [-4.648, 6.123, -15.144], [-1.523, 4.738, -15.139], [-0.758, 2.064, -15.149], [-3.077, 10.173, -15.119], [-5.402, 8.832, -15.144], [1.563, 3.423, -15.115], [-3.137, 5.444, -13.034], [-3.743, 8.151, -12.843], [-2.454, 2.813, -12.8], [0.869, 1.369, -12.794], [-0.81, 6.756, -12.802], [-6.074, 6.791, -12.832], [3.151, 2.78, -12.811], [-0.061, 4.058, -12.804], [-3.102, 5.396, -10.445], [-3.222, 10.682, -10.361], [0.075, 5.311, -10.319], [-1.587, 8.162, -10.312], [1.616, 2.779, -10.293], [-4.836, 8.001, -10.185], [-1.381, 2.682, -10.076], [-1.5, 6.302, -9.809], [-3.016, 3.575, -9.749], [1.423, 0.928, -9.72], [-3.216, 8.914, -9.695], [-4.657, 6.234, -9.63], [3.128, 3.583, -9.568], [0.102, 3.614, -9.541], [-1.539, 6.286, -7.833], [-3.086, 3.6, -7.788], [1.504, 0.906, -7.76], [-3.137, 8.951, -7.76], [-4.657, 6.256, -7.744], [3.109, 3.571, -7.679], [0.037, 3.606, -7.662], [-3.077, 5.384, -7.206], [-1.571, 8.06, -7.202], [-4.697, 8.066, -7.199], [0.013, 5.419, -7.188], [-1.545, 2.698, -7.17], [-3.108, 10.734, -7.156], [1.561, 2.673, -7.125], [-4.668, 8.065, -5.277], [-3.094, 5.383, -5.284], [-1.558, 8.062, -5.283], [-1.556, 2.697, -5.256], [0.002, 5.402, -5.27], [0.004, -0.012, -5.253], [1.556, 2.681, -5.234], [1.552, 0.888, -4.674], [-4.66, 6.27, -4.704], [-3.111, 8.954, -4.689], [-3.104, 3.594, -4.685], [-1.554, 6.278, -4.685], [3.111, 3.589, -4.683], [0.001, 3.598, -4.692], [1.553, 0.897, -2.781], [-4.659, 6.276, -2.781], [-3.106, 8.966, -2.781], [-3.106, 3.586, -2.781], [-1.553, 6.276, -2.781], [3.106, 3.586, -2.781], [0.0, 3.586, -2.781], [-4.659, 8.069, -2.193], [-3.106, 5.38, -2.193], [-1.553, 8.069, -2.193], [-1.553, 2.69, -2.193], [0.0, 5.38, -2.193], [0.0, 0.0, -2.193], [1.553, 2.69, -2.193], [-4.659, 8.069, -0.294], [-3.106, 5.38, -0.294], [-1.553, 8.069, -0.294], [-1.553, 2.69, -0.294], [0.0, 5.38, -0.294], [0.0, 0.0, -0.294], [1.553, 2.69, -0.294], [1.553, 0.897, 0.294], [-4.659, 6.276, 0.294], [-3.106, 8.966, 0.294], [-3.106, 3.586, 0.294], [-1.553, 6.276, 0.294], [3.106, 3.586, 0.294], [0.0, 3.586, 0.294], [1.553, 0.897, 2.193], [-4.659, 6.276, 2.193], [-3.106, 8.966, 2.193], [-3.106, 3.586, 2.193], [-1.553, 6.276, 2.193], [3.106, 3.586, 2.193], [0.0, 3.586, 2.193], [-4.659, 8.069, 2.781], [-3.106, 5.38, 2.781], [-1.553, 8.069, 2.781], [-1.553, 2.69, 2.781], [0.0, 5.38, 2.781], [0.0, 0.0, 2.781], [1.553, 2.69, 2.781], [-4.659, 8.073, 4.668], [-3.105, 5.38, 4.669], [-1.556, 8.074, 4.67], [-1.55, 2.687, 4.67], [0.002, 5.377, 4.667], [0.002, -0.002, 4.672], [1.554, 2.687, 4.681], [1.555, 0.886, 5.296], [-4.662, 6.283, 5.276], [-3.111, 8.967, 5.3], [-3.104, 3.586, 5.271], [-1.551, 6.281, 5.27], [3.113, 3.582, 5.284], [-0.002, 3.586, 5.282], [-1.538, 6.278, 7.144], [-4.662, 6.294, 7.15], [-3.108, 3.576, 7.149], [3.112, 3.582, 7.167], [-0.01, 3.589, 7.171], [-6.206, 8.954, 7.184], [-3.116, 8.972, 7.188], [1.554, 2.683, 7.746], [-3.113, 5.389, 7.736], [0.004, 5.39, 7.774], [-1.549, 8.08, 7.778], [-1.566, 2.678, 7.783], [-7.76, 8.066, 7.838], [-4.65, 8.06, 7.848], [-3.079, 5.41, 9.574], [1.515, 2.703, 9.602], [-1.54, 8.007, 9.626], [-1.573, 2.685, 9.67], [0.002, 5.401, 9.678], [0.048, 0.043, 9.728], [-4.653, 8.05, 9.749], [-0.013, 3.588, 10.172], [-1.561, 6.258, 10.228], [1.595, 0.958, 10.311], [-3.094, 3.636, 10.302], [3.052, 3.547, 10.323], [-3.077, 8.941, 10.423], [-4.66, 6.227, 10.425], [3.112, 2.183, 12.133], [-1.66, 8.967, 12.25], [-3.411, 4.703, 12.247], [-0.087, 3.574, 12.279], [2.33, 4.817, 12.349], [-3.953, 7.532, 12.4], [-1.131, 6.204, 12.423], [0.849, 0.822, 12.473], [-0.868, 1.52, 14.576], [-2.493, 6.862, 14.579], [-5.51, 8.252, 14.586], [-3.195, 9.584, 14.608], [-4.813, 5.511, 14.615], [1.499, 2.853, 14.626], [-1.726, 4.187, 14.624], [0.644, 5.496, 14.606], [0.677, 0.835, 16.952], [-4.003, 7.548, 16.956], [2.219, 4.866, 16.961], [-0.903, 6.195, 16.941], [3.001, 2.193, 16.937], [-1.673, 8.891, 16.932], [-0.112, 3.516, 16.938], [-3.229, 4.844, 16.932], [-3.219, 9.566, 19.273], [-4.782, 5.519, 19.266], [1.444, 2.864, 19.276], [-1.669, 4.19, 19.278], [-5.551, 8.222, 19.27], [-2.45, 6.862, 19.271], [-0.882, 1.515, 19.28], [0.658, 5.538, 19.28]]}, "structure_relaxed_in_r2scan": {"lattice_angstrom": [[4.659, 2.69, 0.0], [-7.765, 8.069, 0.0], [-4.677, 1.004, 36.734]], "species": ["Ru", "Ru", "Hf", "Hf", "Ru", "Hf", "Ru", "Hf", "Ru", "Hf", "Hf", "Hf", "Hf", "Ru", "Ru", "Ru", "Al", "Al", "Al", "Al", "Al", "Al", "Al", "N", "N", "N", "N", "N", "N", "N", "Al", "Al", "Al", "Al", "Al", "Al", "Al", "N", "N", "N", "N", "N", "N", "N", "Al", "Al", "Al", "Al", "Al", "Al", "Al", "N", "N", "N", "N", "N", "N", "N", "Al", "Al", "Al", "Al", "Al", "Al", "Al", "N", "N", "N", "N", "N", "N", "N", "Al", "Al", "Al", "Al", "Al", "Al", "Al", "N", "N", "N", "N", "N", "N", "N", "Al", "Al", "Al", "Al", "Al", "Al", "Al", "N", "N", "N", "N", "N", "N", "N", "Al", "Al", "Al", "Al", "Al", "Al", "Al", "N", "N", "N", "N", "N", "N", "N", "Al", "Al", "Al", "Al", "Al", "Al", "Al", "N", "N", "N", "N", "N", "N", "N", "Al", "Al", "Al", "Al", "Al", "Al", "Al", "N", "N", "N", "N", "N", "N", "N", "Hf", "Hf", "Hf", "Hf", "Ru", "Ru", "Ru", "Ru", "Hf", "Hf", "Hf", "Ru", "Ru", "Ru", "Ru", "Hf", "Ru", "Ru", "Ru", "Ru", "Hf", "Hf", "Hf", "Hf", "Ru", "Ru", "Ru", "Ru", "Hf", "Hf", "Hf", "Hf"], "cartesian_positions_angstrom": [[-2.271, 7.622, -15.189], [0.81, 6.235, -15.191], [-4.62, 6.272, -15.137], [-1.499, 4.886, -15.148], [-0.724, 2.217, -15.143], [-3.035, 10.322, -15.11], [-5.365, 8.972, -15.137], [1.603, 3.572, -15.103], [-3.104, 5.592, -13.03], [-3.692, 8.307, -12.828], [-2.442, 2.97, -12.787], [0.908, 1.507, -12.793], [-0.779, 6.882, -12.81], [-6.003, 6.915, -12.841], [3.183, 2.933, -12.821], [-0.024, 4.206, -12.859], [-3.099, 5.412, -10.45], [-3.227, 10.708, -10.375], [0.07, 5.312, -10.342], [-1.586, 8.159, -10.307], [1.627, 2.769, -10.242], [-4.846, 7.998, -10.239], [-1.382, 2.66, -10.092], [-1.496, 6.301, -9.787], [-3.012, 3.577, -9.756], [1.431, 0.92, -9.694], [-3.221, 8.921, -9.719], [-4.662, 6.244, -9.623], [3.131, 3.584, -9.535], [0.092, 3.61, -9.542], [-1.534, 6.287, -7.845], [-3.08, 3.599, -7.812], [1.506, 0.902, -7.768], [-3.142, 8.952, -7.79], [-4.657, 6.261, -7.76], [3.112, 3.572, -7.678], [0.034, 3.607, -7.683], [-3.077, 5.384, -7.205], [-1.576, 8.065, -7.201], [-4.693, 8.068, -7.188], [0.019, 5.419, -7.182], [-1.545, 2.702, -7.155], [-3.105, 10.73, -7.145], [1.558, 2.674, -7.117], [-4.666, 8.067, -5.283], [-3.096, 5.383, -5.295], [-1.561, 8.063, -5.294], [-1.555, 2.701, -5.259], [0.003, 5.404, -5.279], [0.005, -0.014, -5.257], [1.554, 2.682, -5.24], [1.553, 0.888, -4.666], [-4.661, 6.27, -4.696], [-3.11, 8.955, -4.678], [-3.103, 3.596, -4.676], [-1.554, 6.279, -4.68], [3.111, 3.59, -4.675], [0.002, 3.602, -4.68], [1.553, 0.897, -2.781], [-4.659, 6.276, -2.781], [-3.106, 8.966, -2.781], [-3.106, 3.586, -2.781], [-1.553, 6.276, -2.781], [3.106, 3.586, -2.781], [0.0, 3.586, -2.781], [-4.659, 8.069, -2.193], [-3.106, 5.38, -2.193], [-1.553, 8.069, -2.193], [-1.553, 2.69, -2.193], [0.0, 5.38, -2.193], [0.0, 0.0, -2.193], [1.553, 2.69, -2.193], [-4.659, 8.069, -0.294], [-3.106, 5.38, -0.294], [-1.553, 8.069, -0.294], [-1.553, 2.69, -0.294], [0.0, 5.38, -0.294], [0.0, 0.0, -0.294], [1.553, 2.69, -0.294], [1.553, 0.897, 0.294], [-4.659, 6.276, 0.294], [-3.106, 8.966, 0.294], [-3.106, 3.586, 0.294], [-1.553, 6.276, 0.294], [3.106, 3.586, 0.294], [0.0, 3.586, 0.294], [1.553, 0.897, 2.193], [-4.659, 6.276, 2.193], [-3.106, 8.966, 2.193], [-3.106, 3.586, 2.193], [-1.553, 6.276, 2.193], [3.106, 3.586, 2.193], [0.0, 3.586, 2.193], [-4.659, 8.069, 2.781], [-3.106, 5.38, 2.781], [-1.553, 8.069, 2.781], [-1.553, 2.69, 2.781], [0.0, 5.38, 2.781], [0.0, 0.0, 2.781], [1.553, 2.69, 2.781], [-4.661, 8.071, 4.671], [-3.104, 5.374, 4.676], [-1.559, 8.069, 4.674], [-1.55, 2.685, 4.682], [0.008, 5.373, 4.681], [0.002, 0.0, 4.676], [1.553, 2.686, 4.69], [1.554, 0.886, 5.286], [-4.662, 6.28, 5.252], [-3.114, 8.97, 5.279], [-3.099, 3.584, 5.276], [-1.549, 6.275, 5.255], [3.115, 3.578, 5.281], [-0.0, 3.58, 5.28], [-1.54, 6.267, 7.142], [-4.66, 6.29, 7.134], [-3.104, 3.574, 7.184], [3.119, 3.582, 7.182], [-0.006, 3.574, 7.188], [-6.208, 8.951, 7.188], [-3.116, 8.972, 7.176], [1.569, 2.675, 7.739], [-3.117, 5.402, 7.71], [-0.002, 5.372, 7.744], [-1.551, 8.076, 7.722], [-1.558, 2.668, 7.787], [-7.756, 8.056, 7.829], [-4.65, 8.06, 7.798], [-3.118, 5.446, 9.585], [1.561, 2.684, 9.617], [-1.55, 8.009, 9.575], [-1.578, 2.672, 9.721], [-0.009, 5.383, 9.667], [0.069, 0.026, 9.751], [-4.661, 8.026, 9.712], [0.022, 3.558, 10.162], [-1.554, 6.268, 10.186], [1.619, 0.938, 10.286], [-3.126, 3.674, 10.142], [3.086, 3.531, 10.337], [-3.08, 8.901, 10.369], [-4.713, 6.24, 10.337], [3.232, 1.923, 12.096], [-1.541, 8.717, 12.242], [-3.184, 4.224, 12.2], [0.049, 3.409, 12.26], [2.581, 4.482, 12.496], [-3.858, 7.283, 12.388], [-1.036, 5.951, 12.414], [0.955, 0.594, 12.498], [-0.698, 1.217, 14.612], [-2.352, 6.577, 14.561], [-5.363, 7.978, 14.585], [-3.044, 9.295, 14.627], [-4.667, 5.241, 14.626], [1.627, 2.575, 14.701], [-1.547, 3.9, 14.689], [0.792, 5.227, 14.659], [0.824, 0.54, 16.974], [-3.848, 7.263, 16.952], [2.364, 4.586, 16.987], [-0.749, 5.922, 16.954], [3.151, 1.894, 16.94], [-1.52, 8.608, 16.903], [0.039, 3.227, 16.952], [-3.076, 4.58, 16.929], [-3.073, 9.275, 19.249], [-4.627, 5.239, 19.249], [1.595, 2.571, 19.265], [-1.516, 3.911, 19.273], [-5.405, 7.932, 19.252], [-2.295, 6.583, 19.252], [-0.738, 1.224, 19.27], [0.811, 5.261, 19.27]]}}], "notes_on_the_results": {"notes": ["in 1 of its 3 cells the two crystals have mixed, so the interface isn't abrupt: the barrier there is that of the mixed layer found, and not of the contact's own crystal and face, and the interface energy includes the heat of that reaction, as far as this thin cell and short search let it go", "the search could add or remove atoms at the chemical potentials given, as if from a reservoir, and the interface energy includes what that gained; had the two crystals been their only source, with pure elements left over, the same cells would give 2.90 J/m², or less if those elements reacted in turn"]}, "run_times": ["structure search with the learned potential PET-MAD, 3 runs (173 to 213 atoms): 772 to 1,239 s each on 16 vCPUs (AMD EPYC).", "r²SCAN relaxation in our DFT code, 3 runs (173 to 213 atoms): 245 to 757 s each on 16 vCPUs (Intel Xeon).", "r²SCAN single point in our DFT code (173 atoms): 1,617 s on 16 vCPUs (Intel Xeon).", "r²SCAN single point in our DFT code, 2 runs (174 to 213 atoms): 370 to 441 s each on 16 vCPUs (Intel Xeon)."]}